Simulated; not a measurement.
{"material": "Sn(100) on NaTaO₃(010) (orthorhombic perovskite structure)", "family": "metal films on oxides and halides", "design": {"metal": "Sn(100)", "substrate": "NaTaO3(010)"}, "interface": "Sn(100) on NaTaO₃(010) (orthorhombic perovskite structure)", "metal_structure": "β-tin", "model": "A clean film on a clean face, at 0 K. It is strained to a common cell with at least six of its atoms to a layer, and never to a smaller one or a multiple of that, even where the two lattices match, so it usually meets the face at many different sites. The work of adhesion is the work to part them, or twice the metal's surface energy if that is less. The contact angle follows from it by the Young–Dupré equation.", "method": "r²SCAN+rVV10 with PAW at 450 eV, in the DFT code. The learned potential PET-MAD searched for the face's reconstruction and the film's placing, and DFT relaxed the lowest that it found, with the ceramic's lower half held and the film's outer layers rigid. There is no dipole correction. The ceramic's surface energy is that of the lowest reconstruction that PET-MAD found in short searches of the face's smallest cell and of larger ones, by r²SCAN+rVV10, with its own PAW datasets and a smooth cutoff centred on 540 eV. It was relaxed on the slab's top, and the underside's share was taken off, so that the value is for a slab with it on both faces. A longer search might lower it. Each material's crystal, the ceramic's surface energy, the metal's and an insulator's band edges were calculated once beforehand, and aren't among this design's timed runs. The crystals and edges are from the DFT code, and a surface energy whose method isn't given above is from the DFT code.", "check_against_measurements": {"summary": "The work of adhesion was compared with published wetting, mostly read at second hand (Harding 1970, Ogino 1973, Li 1992, Gladkikh 2015, and others). Nearly all is of liquid drops, whose works were divided by 0.78, the median ratio of the liquids' measured tensions to the calculated surface energies. On 46 pairs, changes were 0.73 J/m² off, against 0.84 for predicting none, but changes of substrate alone were no better than predicting none, and Fe, Co and Ni on silica came out about 1 J/m² too low. So the least change is supported only for a change of metal. A single contact angle, fitted to all pairs, does better, at 0.60. Pairs that reacted in the laboratory were left out, though some are allowed here, such as Ti on MgO. The angle was not scored, and the height and the barrier are unchecked. Three pairs that were found later, on Y₂O₃ and BaTiO₃, were missed by 0.4 to 0.6 J/m², and leave those figures nearly as they are. Only 16 of the listed crystals were compared, so the rest are unchecked, as are films of Sb, Bi and compounds.", "properties": {"work of adhesion": {"bar": "missed, with an error in a change of 0.73 J/m² where at most 0.45 was allowed, and 73% of signs right where 80% were needed", "least_change_taken_as_resolved": "0.8 J/m²"}}, "failed": {"a work of adhesion's change between two substrates": "an error in a change of 0.68 J/m², against a bar of 0.45 and 0.60 for predicting no change"}}, "warnings": ["This face is polar, so half of its outermost plane was moved to the slab's other side. A real one may be compensated otherwise.", "There is no Hubbard U, and no spin unless the metal is a magnet, so electrons that pass to the oxide's cations are poorly described."], "caution": "Some of these results are doubtful; see the notes after them.", "work_of_adhesion_J_per_m2": null, "work_to_part_J_per_m2": null, "work_to_part_before_sides_relax_J_per_m2": null, "work_to_part_by_PET_MAD_J_per_m2": null, "given_back_as_sides_relax_J_per_m2": null, "contact_angle_degrees": null, "metal_surface_energy_J_per_m2": 0.59, "ceramic_surface_energy_mean_of_both_faces_J_per_m2": 1.21, "first_layer_above_highest_ceramic_atom_angstrom": 2.45, "first_layer_to_nearest_ceramic_atom": {"Sn–Ta": {"least_angstrom": 3.96, "mean_angstrom": 4.58, "film_atoms": 10, "film_atoms_near_the_least": 2, "near_means_within_angstrom": 0.35}, "Sn–O": {"least_angstrom": 2.35, "mean_angstrom": 3.35, "film_atoms": 10, "film_atoms_near_the_least": 2, "near_means_within_angstrom": 0.35}, "Sn–Na": {"least_angstrom": 3.14, "mean_angstrom": 3.33, "film_atoms": 10, "film_atoms_near_the_least": 9, "near_means_within_angstrom": 0.35}}, "in_the_top_angstrom_of_a_cell_of_the_bare_face": "1 Na and 2 O, for the reconstruction under the film", "area_angstrom2": 89.7, "film_principal_strains": [0.0336, -0.0619], "angle_as_laid_between_film_shortest_in_plane_bond_and_face_shortest_repeat_degrees": 73.5, "k_mesh": [5, 2, 1], "electron_barrier_with_HSE06_edges_eV": null, "ceramic_HSE06_gap_on_its_mesh_eV": 4.28, "barrier_range_over_the_middle_atoms_eV": null, "barrier_definition": "The bulk's HSE06 conduction edge, lined up on the electrostatic potential at the slab's middle atoms, less the slab's r²SCAN+rVV10 Fermi level. The range is the span of those atoms' line-ups. That span is between single sites of a thin, relaxed slab, and isn't the mean's error. In 173 test designs the innermost atoms alone moved the mean by at most about 0.25 eV.", "bulk_HSE06_and_r2SCAN_edges_seconds_on_16_CPUs": 293, "crystals": ["NaTaO₃ is indexed in Pnma, with a = 5.504 Å, b = 7.742 Å, c = 5.435 Å, as DFT relaxed it. It started from the Crystallography Open Database's entry 2310716, which PET-MAD relaxed first."], "structure_relaxed_by_PET_MAD": {"cell_angstrom": [[0.0, 5.504, 0.0], [-16.304, 0.0, 0.0], [0.0, 0.0, 38.457]], "elements": ["Ta", "Ta", "Ta", "O", "O", "O", "O", "O", "O", "Na", "Na", "Na", "Na", "Na", "Na", "O", "O", "O", "O", "O", "O", "O", "O", "O", "O", "O", "O", "Ta", "Ta", "Ta", "Ta", "Ta", "Ta", "O", "O", "O", "O", "O", "O", "Na", "Na", "Na", "Na", "Na", "Na", "O", "O", "O", "O", "O", "O", "O", "O", "O", "O", "O", "O", "Ta", "Ta", "Ta", "Ta", "Ta", "Ta", "O", "O", "O", "O", "O", "O", "Na", "Na", "Na", "Na", "Na", "Na", "O", "O", "O", "O", "O", "O", "O", "O", "O", "O", "O", "O", "Ta", "Ta", "Ta", "Ta", "Ta", "Ta", "O", "O", "O", "O", "O", "O", "Na", "Na", "Na", "Na", "Na", "Na", "O", "O", "O", "O", "O", "O", "O", "O", "O", "O", "O", "O", "Ta", "Ta", "Ta", "Sn", "Sn", "Sn", "Sn", "Sn", "Sn", "Sn", "Sn", "Sn", "Sn", "Sn", "Sn", "Sn", "Sn", "Sn", "Sn", "Sn", "Sn", "Sn", "Sn", "Sn", "Sn", "Sn", "Sn", "Sn", "Sn", "Sn", "Sn", "Sn", "Sn", "Sn", "Sn", "Sn", "Sn", "Sn", "Sn", "Sn", "Sn", "Sn", "Sn"], "positions_angstrom": [[-9.627, 4.029, 6.962], [-4.192, 4.029, 6.962], [-15.062, 4.029, 6.962], [-8.678, 5.152, 5.887], [-3.243, 5.152, 5.887], [-14.113, 5.152, 5.887], [-10.575, 2.871, 5.948], [-5.14, 2.871, 5.948], [-16.01, 2.871, 5.948], [-7.053, 1.205, 6.636], [-1.618, 1.205, 6.636], [-12.488, 1.205, 6.636], [-12.353, 3.98, 5.5], [-6.918, 3.98, 5.5], [-1.484, 3.98, 5.5], [-5.636, 5.275, 7.498], [-0.201, 5.275, 7.498], [-11.071, 5.275, 7.498], [-8.02, 2.97, 7.484], [-2.585, 2.97, 7.484], [-13.454, 2.97, 7.484], [-9.726, 3.884, 9.1], [-4.291, 3.884, 9.1], [-15.161, 3.884, 9.1], [-9.244, 1.133, 9.268], [-3.81, 1.133, 9.268], [-14.679, 1.133, 9.268], [-10.811, 0.085, 9.435], [-5.376, 0.085, 9.435], [-16.246, 0.085, 9.435], [-8.075, 2.81, 9.454], [-2.64, 2.81, 9.454], [-13.51, 2.81, 9.454], [-6.566, 1.579, 9.598], [-1.131, 1.579, 9.598], [-12.001, 1.579, 9.598], [-6.96, 4.309, 9.819], [-1.525, 4.309, 9.819], [-12.394, 4.309, 9.819], [-8.126, 0.162, 11.366], [-2.691, 0.162, 11.366], [-13.561, 0.162, 11.366], [-5.452, 2.945, 11.358], [-0.018, 2.945, 11.358], [-10.887, 2.945, 11.358], [-10.468, 5.394, 11.372], [-5.033, 5.394, 11.372], [-15.902, 5.394, 11.372], [-8.55, 2.685, 11.369], [-3.115, 2.685, 11.369], [-13.985, 2.685, 11.369], [-7.011, 4.342, 13.015], [-1.576, 4.342, 13.015], [-12.446, 4.342, 13.015], [-6.576, 1.59, 13.015], [-1.141, 1.59, 13.015], [-12.01, 1.59, 13.015], [-8.152, 2.752, 13.304], [-2.717, 2.752, 13.304], [-13.587, 2.752, 13.304], [-10.87, 0.0, 13.304], [-5.435, 0.0, 13.304], [0.0, 0.0, 13.304], [-9.302, 1.172, 13.643], [-3.869, 1.165, 13.632], [-14.722, 1.173, 13.63], [-9.725, 3.926, 13.619], [-4.3, 3.915, 13.588], [-15.144, 3.918, 13.602], [-8.161, 5.333, 15.273], [-2.715, 5.324, 15.251], [-13.636, 5.314, 15.238], [-10.818, 2.597, 15.25], [-5.402, 2.601, 15.236], [-16.297, 2.624, 15.24], [-5.842, 0.048, 15.269], [-0.375, 0.049, 15.244], [-11.281, 0.093, 15.28], [-7.787, 2.86, 15.285], [-2.333, 2.874, 15.241], [-13.15, 2.878, 15.271], [-9.716, 3.951, 16.897], [-4.246, 3.926, 16.82], [-15.115, 3.946, 16.834], [-9.321, 1.19, 17.11], [-3.844, 1.154, 17.027], [-14.676, 1.171, 17.014], [-10.825, 5.457, 17.151], [-5.341, 5.439, 17.171], [-16.231, 5.477, 17.173], [-8.074, 2.668, 17.208], [-2.661, 2.67, 17.181], [-13.546, 2.69, 17.174], [-6.569, 1.567, 17.384], [-1.08, 1.625, 17.294], [-11.929, 1.7, 17.458], [-6.973, 4.308, 17.578], [-1.565, 4.368, 17.502], [-12.522, 4.476, 17.552], [-9.59, 4.466, 20.902], [-3.98, 3.913, 21.407], [-15.259, 4.54, 21.486], [-4.024, 1.281, 20.092], [-15.232, 1.645, 20.085], [-10.435, 2.017, 19.388], [-10.827, 5.331, 19.188], [-5.285, 5.242, 19.141], [-16.204, 5.371, 19.125], [-8.349, 3.004, 19.201], [-2.854, 2.918, 19.116], [-13.78, 3.031, 19.137], [-7.443, 5.051, 21.087], [-2.43, 5.303, 20.673], [-13.531, 5.609, 20.528], [-5.687, 2.801, 20.488], [-0.463, 3.139, 20.713], [-11.609, 3.355, 20.927], [-6.717, 4.031, 19.7], [-1.441, 4.214, 19.63], [-12.532, 4.42, 19.647], [-3.986, 5.663, 24.116], [-7.19, 5.477, 23.199], [-10.449, 5.614, 23.991], [-13.594, 5.549, 24.147], [-17.059, 5.588, 24.076], [-5.535, 2.818, 24.124], [-8.734, 2.781, 24.01], [-11.912, 2.912, 23.054], [-15.113, 2.717, 24.122], [-18.386, 2.823, 24.058], [-2.408, 2.841, 27.018], [-5.683, 2.854, 27.047], [-8.931, 2.835, 26.966], [-12.148, 2.813, 27.094], [-15.434, 2.82, 27.054], [-3.721, 5.591, 27.053], [-7.006, 5.596, 27.101], [-10.225, 5.579, 26.954], [-13.476, 5.554, 27.068], [-16.746, 5.569, 27.023], [-4.282, 5.582, 30.023], [-7.543, 5.582, 30.023], [-10.804, 5.582, 30.023], [-14.065, 5.582, 30.023], [-17.326, 5.582, 30.023], [-5.098, 2.83, 30.023], [-8.359, 2.83, 30.023], [-11.619, 2.83, 30.023], [-14.88, 2.83, 30.023], [-18.141, 2.83, 30.023], [-2.652, 2.83, 32.957], [-5.913, 2.83, 32.957], [-9.174, 2.83, 32.957], [-12.435, 2.83, 32.957], [-15.696, 2.83, 32.957], [-3.467, 5.582, 32.957], [-6.728, 5.582, 32.957], [-9.989, 5.582, 32.957], [-13.25, 5.582, 32.957], [-16.511, 5.582, 32.957]]}, "structure_relaxed_by_DFT": {"cell_angstrom": [[0.0, 5.504, 0.0], [-16.304, 0.0, 0.0], [0.0, 0.0, 38.457]], "elements": ["Ta", "Ta", "Ta", "O", "O", "O", "O", "O", "O", "Na", "Na", "Na", "Na", "Na", "Na", "O", "O", "O", "O", "O", "O", "O", "O", "O", "O", "O", "O", "Ta", "Ta", "Ta", "Ta", "Ta", "Ta", "O", "O", "O", "O", "O", "O", "Na", "Na", "Na", "Na", "Na", "Na", "O", "O", "O", "O", "O", "O", "O", "O", "O", "O", "O", "O", "Ta", "Ta", "Ta", "Ta", "Ta", "Ta", "O", "O", "O", "O", "O", "O", "Na", "Na", "Na", "Na", "Na", "Na", "O", "O", "O", "O", "O", "O", "O", "O", "O", "O", "O", "O", "Ta", "Ta", "Ta", "Ta", "Ta", "Ta", "O", "O", "O", "O", "O", "O", "Na", "Na", "Na", "Na", "Na", "Na", "O", "O", "O", "O", "O", "O", "O", "O", "O", "O", "O", "O", "Ta", "Ta", "Ta", "Sn", "Sn", "Sn", "Sn", "Sn", "Sn", "Sn", "Sn", "Sn", "Sn", "Sn", "Sn", "Sn", "Sn", "Sn", "Sn", "Sn", "Sn", "Sn", "Sn", "Sn", "Sn", "Sn", "Sn", "Sn", "Sn", "Sn", "Sn", "Sn", "Sn", "Sn", "Sn", "Sn", "Sn", "Sn", "Sn", "Sn", "Sn", "Sn", "Sn"], "positions_angstrom": [[-9.627, 4.029, 6.962], [-4.192, 4.029, 6.962], [-15.062, 4.029, 6.962], [-8.678, 5.152, 5.887], [-3.243, 5.152, 5.887], [-14.113, 5.152, 5.887], [-10.575, 2.871, 5.948], [-5.14, 2.871, 5.948], [-16.01, 2.871, 5.948], [-7.053, 1.205, 6.636], [-1.618, 1.205, 6.636], [-12.488, 1.205, 6.636], [-12.353, 3.98, 5.5], [-6.918, 3.98, 5.5], [-1.484, 3.98, 5.5], [-5.636, 5.275, 7.498], [-0.201, 5.275, 7.498], [-11.071, 5.275, 7.498], [-8.02, 2.97, 7.484], [-2.585, 2.97, 7.484], [-13.454, 2.97, 7.484], [-9.726, 3.884, 9.1], [-4.291, 3.884, 9.1], [-15.161, 3.884, 9.1], [-9.244, 1.133, 9.268], [-3.81, 1.133, 9.268], [-14.679, 1.133, 9.268], [-10.811, 0.085, 9.435], [-5.376, 0.085, 9.435], [-16.246, 0.085, 9.435], [-8.075, 2.81, 9.454], [-2.64, 2.81, 9.454], [-13.51, 2.81, 9.454], [-6.566, 1.579, 9.598], [-1.131, 1.579, 9.598], [-12.001, 1.579, 9.598], [-6.96, 4.309, 9.819], [-1.525, 4.309, 9.819], [-12.394, 4.309, 9.819], [-8.126, 0.162, 11.366], [-2.691, 0.162, 11.366], [-13.561, 0.162, 11.366], [-5.452, 2.945, 11.358], [-0.018, 2.945, 11.358], [-10.887, 2.945, 11.358], [-10.468, 5.394, 11.372], [-5.033, 5.394, 11.372], [-15.902, 5.394, 11.372], [-8.55, 2.685, 11.369], [-3.115, 2.685, 11.369], [-13.985, 2.685, 11.369], [-7.011, 4.342, 13.015], [-1.576, 4.342, 13.015], [-12.446, 4.342, 13.015], [-6.576, 1.59, 13.015], [-1.141, 1.59, 13.015], [-12.01, 1.59, 13.015], [-8.152, 2.752, 13.304], [-2.717, 2.752, 13.304], [-13.587, 2.752, 13.304], [-10.87, 0.0, 13.304], [-5.435, 0.0, 13.304], [0.0, 0.0, 13.304], [-9.294, 1.163, 13.628], [-3.862, 1.159, 13.62], [-14.72, 1.164, 13.618], [-9.732, 3.916, 13.599], [-4.302, 3.908, 13.574], [-15.156, 3.911, 13.588], [-8.157, 5.313, 15.259], [-2.726, 5.305, 15.252], [-13.62, 5.306, 15.239], [-10.827, 2.581, 15.241], [-5.406, 2.579, 15.229], [-16.291, 2.605, 15.238], [-5.839, 0.048, 15.248], [-0.392, 0.065, 15.227], [-11.287, 0.094, 15.25], [-7.766, 2.868, 15.253], [-2.324, 2.87, 15.226], [-13.155, 2.874, 15.245], [-9.703, 3.943, 16.829], [-4.247, 3.925, 16.777], [-15.109, 3.957, 16.776], [-9.304, 1.182, 17.025], [-3.849, 1.15, 17.002], [-14.691, 1.183, 16.984], [-10.803, 5.443, 17.133], [-5.35, 5.423, 17.169], [-16.219, 5.466, 17.149], [-8.078, 2.656, 17.187], [-2.67, 2.656, 17.166], [-13.533, 2.686, 17.169], [-6.546, 1.583, 17.355], [-1.086, 1.623, 17.297], [-11.93, 1.689, 17.424], [-6.998, 4.332, 17.538], [-1.562, 4.366, 17.47], [-12.495, 4.456, 17.498], [-9.63, 4.478, 20.949], [-4.052, 4.01, 21.168], [-15.206, 4.488, 21.262], [-4.074, 1.319, 20.085], [-15.224, 1.634, 20.057], [-10.391, 1.96, 19.532], [-10.788, 5.326, 19.133], [-5.271, 5.206, 19.125], [-16.178, 5.342, 19.098], [-8.37, 2.972, 19.142], [-2.894, 2.949, 19.088], [-13.814, 3.063, 19.095], [-7.495, 5.074, 21.02], [-2.411, 5.358, 20.613], [-13.472, 5.636, 20.504], [-5.769, 2.805, 20.5], [-0.507, 3.118, 20.663], [-11.62, 3.357, 20.864], [-6.773, 4.042, 19.683], [-1.454, 4.227, 19.591], [-12.502, 4.419, 19.621], [-4.14, 5.622, 23.892], [-7.339, 5.49, 23.323], [-10.678, 5.639, 23.803], [-13.811, 5.546, 23.98], [-17.157, 5.57, 23.768], [-5.447, 2.817, 23.912], [-8.606, 2.756, 23.695], [-11.892, 2.881, 23.241], [-15.098, 2.741, 23.872], [-18.378, 2.805, 23.644], [-2.438, 2.819, 26.601], [-5.736, 2.815, 26.796], [-8.957, 2.809, 26.621], [-12.203, 2.819, 26.494], [-15.466, 2.818, 26.752], [-3.688, 5.57, 26.763], [-6.962, 5.56, 26.595], [-10.18, 5.561, 26.69], [-13.404, 5.566, 26.839], [-16.717, 5.568, 26.683], [-4.305, 5.57, 29.67], [-7.566, 5.57, 29.67], [-10.827, 5.57, 29.67], [-14.088, 5.57, 29.67], [-17.349, 5.57, 29.67], [-5.12, 2.818, 29.67], [-8.381, 2.818, 29.67], [-11.642, 2.818, 29.67], [-14.903, 2.818, 29.67], [-18.164, 2.818, 29.67], [-2.675, 2.818, 32.604], [-5.936, 2.818, 32.604], [-9.196, 2.818, 32.604], [-12.457, 2.818, 32.604], [-15.718, 2.818, 32.604], [-3.49, 5.57, 32.604], [-6.751, 5.57, 32.604], [-10.012, 5.57, 32.604], [-13.273, 5.57, 32.604], [-16.534, 5.57, 32.604]]}, "notes_on_the_results": {"warnings": ["The film wasn't laid on the reconstruction whose surface energy is given, but on a costlier one. On the lower one its height, its structure and any barrier could differ a good deal."], "why_null": "Values of work_of_adhesion_J_per_m2, work_to_part_J_per_m2, work_to_part_before_sides_relax_J_per_m2, work_to_part_by_PET_MAD_J_per_m2, given_back_as_sides_relax_J_per_m2, contact_angle_degrees, electron_barrier_with_HSE06_edges_eV and barrier_range_over_the_middle_atoms_eV that aren't known to be sound are left out."}, "run_times": ["search of a film's placings with PET-MAD (160 atoms): 304 s on 16 vCPUs (AMD EPYC).", "r²SCAN+rVV10 relaxation of a slab, 5 runs (40 to 160 atoms): 56 to 1,016 s each on 16 vCPUs (AMD EPYC, Intel Xeon).", "r²SCAN+rVV10 levels of a slab (160 atoms): 328 s on 16 vCPUs (Intel Xeon)."]}